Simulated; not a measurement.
{"formula": "Sr2RhZn2", "space_group": "C2/m", "property": "electric field gradients and quadrupole couplings", "method": {"name": "r²SCAN", "program": "dft", "known_error": "In our tests on 74 crystals, 83 quadrupole couplings of various elements lay typically 10% from the measured ones, and within 25% four times in five, though small ones can be far off."}, "notes": ["The gradients are for atoms at rest. Vzz is the tensor's principal value of largest size. A coupling is the size of eQVzz/h, for the isotope's tabulated quadrupole moment Q (Stone, IAEA, INDC(NDS)-0833, 2021). A site's number counts its element's sites in the structure's order."], "caution": "Some of these results are doubtful; see the notes after them.", "values": {"sites": {"Sr1": {"Vzz_1e21_V_per_m2": 5.32, "asymmetry": 0.67, "isotope": "87Sr", "quadrupole_coupling_size_MHz": 39.3, "highest_NQR_line_MHz": 6.3}, "Sr2": {"Vzz_1e21_V_per_m2": 3.97, "asymmetry": 0.16, "isotope": "87Sr", "quadrupole_coupling_size_MHz": 29.3, "highest_NQR_line_MHz": 4.87}, "Rh": {"Vzz_1e21_V_per_m2": -3.74, "asymmetry": 0.47}, "Zn1": {"Vzz_1e21_V_per_m2": 4.71, "asymmetry": 0.11, "Vzz_axis": "at 72° to its shortest bond (to Rh)", "isotope": "67Zn", "quadrupole_coupling_size_MHz": 13.9, "highest_NQR_line_MHz": 4.16}, "Zn2": {"Vzz_1e21_V_per_m2": -8.03, "asymmetry": 0.32, "Vzz_axis": "towards a neighbouring Rh", "isotope": "67Zn", "quadrupole_coupling_size_MHz": 23.7, "highest_NQR_line_MHz": 6.97}}}, "structure": {"cell": {"a": 11.397, "b": 4.319, "c": 11.396, "beta": 114.13}, "sites": [["Sr", "4i", -0.001, 0, 0.3398], ["Sr", "4i", 0.2006, 0, 0.1264], ["Rh", "4i", 0.3021, 0, 0.6709], ["Zn", "4i", 0.3026, 0, 0.4448], ["Zn", "4i", 0.4997, 0, 0.1171]], "relaxed_in": "r²SCAN", "starting_structure": "a calculated one from the Alexandria database"}, "ground_state": {"method": "r²SCAN", "program": "dft", "energy_above_hull_meV_per_atom": 8, "magnetic_order": "none"}, "notes_on_the_results": {"notes": ["At Sr1, Sr2 and Rh, a coarser mesh of k-points may change the gradient by up to a quarter, or by 0.04 × 10²¹ V/m² where it is small."]}, "run_times": {"this_property": ["r²SCAN single point with electric field gradients, 2 runs (10 atoms): 24 s (864 k-points) and 45 s (1,680 k-points) on 16 vCPUs (AMD EPYC)."]}}